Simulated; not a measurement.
{"formula": "ScTi5Ir6", "space_group": "Immm", "property": "electric field gradients and quadrupole couplings", "method": {"name": "r²SCAN", "program": "dft", "known_error": "These runs use's own PAW data, which differ from the ground state's."}, "notes": ["The gradients are for atoms at rest. Vzz is the tensor's principal value of largest size. A coupling is the size of eQVzz/h, for the isotope's tabulated quadrupole moment Q (Stone, IAEA, INDC(NDS)-0833, 2021). A site's number counts its element's sites in the structure's order.", "Spin–orbit coupling is left out, which can move the gradients at and beside Ir. In our tests it moved some heavy elements' by next to nothing, and Bi's in Bi₂Se₃ by over half."], "caution": "Some of these results are doubtful; see the notes after them.", "values": {"sites": {"Sc": {"Vzz_1e21_V_per_m2": -1.86, "asymmetry": 0.27, "isotope": "45Sc", "quadrupole_coupling_size_MHz": 9.89, "highest_NQR_line_MHz": 2.1}, "Ti1": {"Vzz_1e21_V_per_m2": 1.08, "asymmetry": 0.7, "isotope": "49Ti", "quadrupole_coupling_size_MHz": 6.46, "highest_NQR_line_MHz": 1.31}, "Ti2": {"Vzz_1e21_V_per_m2": 0.45, "asymmetry": 0.03, "isotope": "49Ti", "quadrupole_coupling_size_MHz": 2.7, "highest_NQR_line_MHz": 0.579}, "Ti3": {"Vzz_1e21_V_per_m2": 2.35, "asymmetry": 0.34, "isotope": "49Ti", "quadrupole_coupling_size_MHz": 14.0, "highest_NQR_line_MHz": 2.97}, "Ir1": {"Vzz_1e21_V_per_m2": -7.74, "asymmetry": 0.51, "Vzz_axis": "along b", "isotope": "191Ir", "quadrupole_coupling_size_MHz": 153, "highest_NQR_line_MHz": 79.6}, "Ir2": {"Vzz_1e21_V_per_m2": 5.52, "asymmetry": 0.26, "Vzz_axis": "at 32° to its shortest bond (to Ti)", "isotope": "191Ir", "quadrupole_coupling_size_MHz": 109, "highest_NQR_line_MHz": 55.1}}}, "structure": {"cell": {"a": 4.228, "b": 6.918, "c": 12.44}, "sites": [["Sc", "2a", 0, 0, 0], ["Ti", "2d", 0.5, 0, 0.5], ["Ti", "4i", 0, 0, 0.321], ["Ti", "4j", 0.5, 0, 0.1554], ["Ir", "4h", 0, 0.2215, 0.5], ["Ir", "8l", 0, 0.2687, 0.1691]], "relaxed_in": "r²SCAN", "starting_structure": "a calculated one from the Alexandria database"}, "ground_state": {"method": "r²SCAN", "program": "dft", "energy_above_hull_meV_per_atom": 29, "magnetic_order": "none"}, "notes_on_the_results": {"notes": ["By Löwdin's projections in the DFT code, Ir1's d orbitals hold 8.00 electrons, and dxy + dx²−y² − (dxz + dyz)/2 − dz² is −0.10, with z along the axis of Vzz; Ir2's d orbitals hold 8.01 electrons, and dxy + dx²−y² − (dxz + dyz)/2 − dz² is −0.04, with z along the axis of Vzz. These counts move charge from anions to cations, so they compare only between sites with like neighbours, and to about 0.03 electron. A positive imbalance makes Vzz more positive, but uneven p orbitals, which aren't counted, often outweigh it.", "The gradient at Ir1 and Ir2 is less sure than the known error says.", "At Sc, Ti1, Ti2 and Ti3, a coarser mesh of k-points may change the gradient by up to a quarter, or by 0.04 × 10²¹ V/m² where it is small."]}, "run_times": {"this_property": ["r²SCAN single point with electric field gradients (12 atoms, 1,080 k-points): 2.5 min on 4 vCPUs (Intel Xeon).", "r²SCAN single point with electric field gradients on a coarser k-mesh as a check (12 atoms, 480 k-points): 31 s on 4 vCPUs (Intel Xeon).", "r²SCAN single point (12 atoms, 480 k-points): 34 s on 4 vCPUs (AMD EPYC).", "Together these used 15 vCPU-minutes."]}}